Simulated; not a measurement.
{"formula": "SmCuGa3", "space_group": "I4mm", "property": "electric field gradients and quadrupole couplings", "method": {"name": "r²SCAN", "program": "our DFT code", "known_error": "In our tests on 74 crystals, 83 quadrupole couplings of various elements lay typically 10% from the measured ones, and within 25% four times in five, though small ones can be far off."}, "notes": ["The gradients are for atoms at rest. Vzz is the tensor's principal value of largest size. A coupling is the size of eQVzz/h, for the isotope's tabulated quadrupole moment Q (Stone, IAEA, INDC(NDS)-0833, 2021). A site's number counts its element's sites in the structure's order.", "In our tests on five metals of lanthanides with 4f in the core, each relaxed in both codes, our DFT code's and VASP's gradients at atoms other than the lanthanide and Pt differed by up to a quarter, and small ones and their asymmetries by more.", "Any hyperfine field from the 4f moments of Sm is left out.", "The remaining notes are on the crystal's structure and ground state.", "Sm is calculated as trivalent, with its 4f electrons held in the core, so their moment and levels are left out. Its PAW file is pslibrary's, regenerated with an added f projector that was set by agreement with VASP."], "caution": "Some of these results are doubtful; see the notes after them.", "values": {"sites": {"Sm": {"Vzz_1e21_V_per_m2": null}, "Cu": {"Vzz_1e21_V_per_m2": -0.59, "asymmetry": 0.0, "Vzz_axis": "along c (towards a neighbouring Ga)", "isotope": "63Cu", "quadrupole_coupling_size_MHz": 3.12, "highest_NQR_line_MHz": 1.56}, "Ga1": {"Vzz_1e21_V_per_m2": -2.01, "asymmetry": 0.0, "isotope": "69Ga", "quadrupole_coupling_size_MHz": 8.33, "highest_NQR_line_MHz": 4.16}, "Ga2": {"Vzz_1e21_V_per_m2": 6.24, "asymmetry": 0.68, "isotope": "69Ga", "quadrupole_coupling_size_MHz": 25.8, "highest_NQR_line_MHz": 13.9}}}, "structure": {"cell": {"a": 4.15, "c": 10.444}, "sites": [["Sm", "2a", 0, 0, 0], ["Cu", "2a", 0, 0, 0.3665], ["Ga", "2a", 0, 0, 0.5917], ["Ga", "4b", 0, 0.5, 0.2474]], "relaxed_in": "r²SCAN", "starting_structure": "a measured one from the Crystallography Open Database"}, "ground_state": {"method": "r²SCAN", "program": "our DFT code", "energy_above_hull_meV_per_atom": 0, "magnetic_order_without_4f_moments": "none"}, "notes_on_the_results": {"notes": ["In 10²¹ V/m², Vzz comes out as +7.0 (asymmetry 0.00) at Sm. That isn't given as a value, since the 4f electrons are frozen as a round shell, which leaves out their own gradient.", "By Löwdin's projections, Cu's d orbitals hold 9.68 electrons, and dxy + dx²−y² − (dxz + dyz)/2 − dz² is 0.00, with z along the axis of Vzz. These counts move charge from anions to cations, so they compare only between sites with like neighbours, and to about 0.03 electron. A positive imbalance makes Vzz more positive, but uneven p orbitals, which aren't counted, often outweigh it.", "At Ga1 and Ga2, a coarser mesh of k-points may change the gradient by up to a quarter, or by 0.04 × 10²¹ V/m² where it is small.", "The remaining notes are on the crystal's structure and ground state.", "Learned potentials relaxed some other structures of this formula and put them higher, and DFT didn't calculate them, so one may still be lower."]}, "run_times": {"this_property": ["Our DFT code, r²SCAN single point with electric field gradients, 2 runs (5 atoms): 32 s (2,025 k-points) and 64 s (4,608 k-points) on 4 vCPUs (AMD EPYC).", "Our DFT code, r²SCAN single point (5 atoms, 972 k-points): 21 s on 4 vCPUs (AMD EPYC).", "Together these used 7.8 vCPU-minutes."]}}